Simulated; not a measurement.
{"formula": "Y4HfAs5", "space_group": "I4/m", "property": "plasma frequency and Fermi velocity", "method": {"name": "r²SCAN", "program": "The DFT code and BoltzTraP2 26.3.1", "known_error": "In our tests on 28 metals, its plasma frequencies missed the measured ones by 13% in the median and were mostly too high, most of all in the magnets Fe and FeSn, at 1.7 and 2.6 times the measured."}, "notes": ["BoltzTraP2 interpolated the bands from 352 irreducible k-points. The sums over the Fermi surface are at 300 K, without spin–orbit coupling. The plasma frequency is Drude's, unscreened. All electrons are taken to have one mean free path λ, which isn't calculated. Correlations that make electrons heavier are left out."], "values": {"plasma_frequency_eV": 3.42, "rms_fermi_velocity_1e5_m_per_s": 7.44, "resistivity_times_mean_free_path_1e-16_ohm_m2": 31.7, "lowest_plasma_frequency_eV": 3.35, "highest_plasma_frequency_eV": 3.54, "resistivity_times_mean_free_path_along_best_axis_1e-16_ohm_m2": 29.4, "resistivity_times_mean_free_path_along_worst_axis_1e-16_ohm_m2": 33.0}, "structure": {"cell": {"a": 9.046, "c": 5.729}, "sites": [["Y", "8h", 0.1993, 0.4033, 0], ["Hf", "2a", 0, 0, 0], ["As", "2b", 0, 0, 0.5], ["As", "8h", 0.0969, 0.711, 0]], "relaxed_in": "r²SCAN", "starting_structure": "a calculated one from the Alexandria database"}, "ground_state": {"method": "r²SCAN", "program": "dft", "energy_above_hull_meV_per_atom": 14, "magnetic_order": "none"}, "notes_on_the_results": {"notes": ["The plasma frequency is 3.35 eV in the ab plane and 3.54 along c, with a root mean square of 3.42. On their own k-mesh, these sums have 0.19 states per eV and atom at the Fermi level.", "The resistivity times λ is 33.0 × 10⁻¹⁶ Ω m² in the ab plane and 29.4 along c, with a harmonic mean of 31.7."]}, "run_times": {"this_property": ["r²SCAN single point with band energies (10 atoms, 180 k-points, bands at 50 k-points): 20 s on 4 vCPUs (AMD EPYC).", "r²SCAN single point with band energies, 4 runs (10 atoms, 180 k-points): from 10 s (bands at 125 k-points) to 26 s (bands at 320 k-points) on 16 vCPUs (AMD EPYC), summing to 76 s.", "BoltzTraP2, band interpolation and Boltzmann transport, 3 runs (10 atoms, 8 bands): from 5 s (50 irreducible k-points) to 6 s (352 irreducible k-points) on 4 vCPUs (AMD EPYC), summing to 17 s.", "Together these used 23 vCPU-minutes."]}}